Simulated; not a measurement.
{"formula": "C26H24CuN6O6", "space_group": "P-1", "property": "refractive index and optical absorption", "method": {"name": "r²SCAN+rVV10 by independent particles, moved to HSE06's gap, without excitons, local fields, phonons or spin–orbit coupling", "program": "dft", "known_error": "We have no test on magnets, and in our tests on 54 other crystals with direct gaps over 1.2 eV, it missed the refractive index measured below the gap by 3% on average."}, "notes": ["In a magnet one shift for all transitions is crude, and those within an ion's own shell, which colour many such crystals, are missing. Local fields, which are strong in a molecule or a molecular ion, would lower the index most along its bonds, and can halve the birefringence, though they hardly changed a carbonate's.", "The onsets share the error of HSE06's gap. In our tests on nine magnetic oxides of copper, HSE06's gap was always wider than the measured one, by 1.4 eV on average.", "Coordinates of k are in the reciprocal axes of the conventional cell.", "The remaining notes are on the crystal's structure and ground state.", "r²SCAN binds monovalent Cu in oxides too weakly against divalent Cu and the metal, by about 0.1 eV for each Cu atom in our test against measurement. So it makes Cu₂O unstable against CuO and Cu, though the real one is stable.", "Without a U, the gap in r²SCAN+rVV10 of a compound with moments on an open d shell can be several times too narrow.", "r²SCAN+rVV10 can choose the wrong magnetic order, or give one to a crystal that really has none."], "caution": "Some of these results are doubtful; see the notes after them.", "structure": {"cell": {"a": 7.943, "b": 8.238, "c": 9.954, "alpha": 77.03, "beta": 71.19, "gamma": 82.76}, "sites": [["N", "2i", 0.1544, 0.0437, 0.1047], ["N", "2i", 0.4101, 0.6429, 0.2849], ["N", "2i", 0.4565, 0.1958, 0.3234], ["H", "2i", 0.0251, 0.0455, 0.6975], ["H", "2i", 0.0282, 0.643, 0.5596], ["H", "2i", 0.0828, 0.4458, 0.13], ["H", "2i", 0.14, 0.0424, 0.4453], ["H", "2i", 0.1518, 0.5949, 0.3093], ["H", "2i", 0.2278, 0.4593, 0.9483], ["H", "2i", 0.2268, 0.7325, 0.6751], ["H", "2i", 0.3026, 0.5108, 0.0809], ["H", "2i", 0.3499, 0.1363, 0.9178], ["H", "2i", 0.3433, 0.2996, 0.7144], ["H", "2i", 0.4193, 0.7721, 0.7443], ["H", "2i", 0.4657, 0.7766, 0.9572], ["Cu", "1a", 0, 0, 0], ["C", "2i", 0.0983, 0.0172, 0.2497], ["C", "2i", 0.1275, 0.6965, 0.0053], ["C", "2i", 0.1861, 0.5161, 0.0436], ["C", "2i", 0.1689, 0.6556, 0.5033], ["C", "2i", 0.1905, 0.0654, 0.3291], ["C", "2i", 0.2386, 0.6277, 0.3628], ["C", "2i", 0.2802, 0.7065, 0.5665], ["C", "2i", 0.3085, 0.1164, 0.0347], ["C", "2i", 0.3514, 0.1426, 0.2562], ["C", "2i", 0.4045, 0.2162, 0.4643], ["C", "2i", 0.4107, 0.1657, 0.105], ["C", "2i", 0.4589, 0.7259, 0.4863], ["C", "2i", 0.4834, 0.31, 0.6529], ["O", "2i", 0.0005, 0.2413, 0.9024], ["O", "2i", 0.2097, 0.7828, 0.8859], ["O", "2i", 0.2542, 0.1899, 0.5472]], "relaxed_in": "r²SCAN+rVV10", "starting_structure": "a measured one from the Crystallography Open Database"}, "values": {"refractive_index_at_long_wavelengths": 1.73, "electronic_permittivity": 3.0, "refractive_index_at_589_nm": 1.77, "refractive_index_at_589_nm_by_polarisation": {"at 31° from b": 1.54, "at 47° from a": 1.82, "at 28° from c": 1.93}, "birefringence_at_long_wavelengths": 0.347, "birefringence_at_589_nm": 0.387, "abbe_number": 27, "onset_of_direct_absorption_at_1_per_μm_eV": 4.6, "onset_above_band_gap_eV": 0.84, "onset_of_direct_absorption_at_10_per_μm_eV": 4.98, "direct_absorption_at_589_nm_per_μm": 0, "efficiency_of_an_ideal_solar_cell_0.5_μm_thick_by_direct_absorption_percent": 0.1}, "ground_state": {"method": "r²SCAN+rVV10", "program": "dft", "energy_above_hull_meV_per_atom": 203, "magnetic_order": "ferromagnetic", "kind_of_order_is_decided_in_this_method": false}, "notes_on_the_results": {"notes": ["Every transition is moved up by 1.60 eV, which makes the least direct gap 3.77 eV, as in HSE06. That is also its band gap, to within 0.02 eV.", "The transition across r²SCAN+rVV10's least direct gap, at the zone-boundary point k = (0.5, 0, 0.5), is forbidden or nearly so: its Kane energy 2|p|²/m is under 0.01 eV. The first transition at that point whose mean Kane energy is 1 eV or more lies 1.56 eV higher.", "Direct absorption that is under 1 per μm, but can still matter in a thick piece, begins at the least direct gap of 3.77 eV.", "Some polarisation reaches 1 per μm at 3.91 eV, but from 3.97 to 4.57 eV none does, and only at 4.99 eV do they all. The first polarisation lies at 26° from c and the last at 38° from a, 67° apart. In between, the strongest absorption falls back to 0.06 per μm, at 4.52 eV.", "Up to 11 eV, the mean ε₂, smoothed by 0.1 eV, has peaks of 3.1 at 5.2 eV, 3.9 at 6.7 eV, 1.3 at 8.8 eV and 1.5 at 10.8 eV.", "A weaker band lies below the main absorption, and the onset at 1 per μm may be either's.", "The remaining notes are on the crystal's structure and ground state.", "Its volume ends 5% smaller than in the measured structure from which it began. The calculation leaves out thermal and zero-point expansion.", "The magnetic order is undecided, since the lowest states are too close to rank with confidence. The spins lie 7.9 Å or more apart and hardly couple, so they would be paramagnetic at all but the lowest temperatures."]}, "run_times": {"this_property": ["HSE06 single point with band energies (63 atoms, 12 k-points, bands at 4 k-points, spin-polarised): 1.9 min on 32 vCPUs (Intel Xeon).", "r²SCAN+rVV10 single point with independent-particle optics (63 atoms, 80 k-points, 255 bands, k·p interpolation between the k-points, spin-polarised): 5.7 min on 16 vCPUs (Intel Xeon).", "r²SCAN+rVV10 single point with independent-particle optics (63 atoms, 80 k-points, 1 k-point for the optics, 81 empty bands, spin-polarised): 4.2 min on 16 vCPUs (Intel Xeon).", "Together these used 3.7 vCPU-hours."]}}